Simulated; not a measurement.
{"material": "amorphous Si₇₀La₃₀ oxide", "family": "silicate glasses and oxynitrides", "design": {"base": "Si", "second": "La", "second_percent": 30, "third": null, "third_percent": 0, "fourth": null, "fourth_percent": 0, "nitrogen": 0}, "nominal_atomic_percent": {"La": 10.53, "O": 64.91, "Si": 24.56}, "method": "The learned potential PET-MAD-S 1.6 cooled 6 melts of about 98 atoms (starting temperature 4000 to 4400 K) at 87 to 96 K/ps, with its pressure corrected to DFT's, to 45% of their starting temperature, and then to 300 K in a few ps. r²SCAN+rVV10 then relaxed each glass's atoms and volume at 0 K. Springs kept the hot anions from pairing. So fast a quench leaves more disorder than a real glass has, and the composition may really crystallise or unmix. VASP then calculated the cells in r²SCAN+rVV10 at one k-point, without spin. A cell counts as relaxed if no force is over 0.15 eV/Å. A learned potential proposes how the ions follow a strain or a field, and directions in which it slides are pinned. That can leave one cell's modulus a fifth too high. The moduli are Voigt's averages, an upper bound. Neighbours are counted within 1.32 times the cation's usual distance to its three nearest anions, and their means are over the cations. The mean bond length averages each kind of bond's median. The formation energy is from the elements' crystals and molecules, whose runs had their own cutoff and k-meshes, with no correction. ε∞ and the Born charges are plain r²SCAN's. The spectrum is VASP's r²SCAN+U, with a U of 3 eV on La's 4f shell, in Dudarev's form. It is of independent electrons on a 2×2×2 mesh, with the empty bands raised by HSE06's shift from r²SCAN+U's levels. Tauc's line is fitted where α is 30,000 to 200,000 per cm, and no gap is given where it ends well below the cells' lowest transitions. The index is at 633 nm, from ε∞ in a finite field, with that spectrum's dispersion.", "check_against_measurements": {"summary": "Against measurements on dense films and bulk glasses of oxides and oxynitrides, this method's mean error, and its root-mean-square error in a change, were: density 1% low and 5% (45 cases); Young's modulus 18% low and 21% (29 cases); index 1% high and 3% (34 cases); dielectric constant κ 3% low and 37% (76 cases); Tauc gap 13% low and 23% (31 cases, and 1 with no value). Over amorphous materials of all sorts, they were 1% high and 2% for 50 bond lengths, and 1% high and 13% for 53 coordination numbers. No formation energy or thermal conductivity was compared. Those cases had no U on La, so the Tauc gap and the index with it haven't been compared with measurements.", "properties": {"density": {"bar": "met", "least_change_taken_as_resolved": "12%"}, "Young's modulus": {"bar": "missed, with an error in a change of 21% (23% among films), against a bar of 11% and 64% for predicting no change", "least_change_taken_as_resolved": "26%"}, "refractive index": {"bar": "missed, with an error in a change of 4.1% among films, against a bar of 3.5% and 19% for predicting no change", "least_change_taken_as_resolved": "7%"}, "dielectric constant κ": {"bar": "missed, with an error in a change of 37% (45% among films), against a bar of 15% and 90% for predicting no change", "least_change_taken_as_resolved": "57%"}, "Tauc gap": {"bar": "missed, with an error in a change of 23%, against a bar of 9% and 39% for predicting no change", "least_change_taken_as_resolved": "26%"}, "mean bond length": {"bar": "missed, with an error in a change of 2.7% among films, against a bar of 2% and 22% for predicting no change", "least_change_taken_as_resolved": "4%"}, "mean coordination number": {"bar": "missed, with an error in a change of 13% (15% among films), against a bar of 10% and 69% for predicting no change", "least_change_taken_as_resolved": "17%"}}}, "known_limit": "In the comparison with measurements, five of nine films with much La or Zr had a calculated κ of 1.6 to 1.8 times the measured one, though two of LaLuO₃ had a third too little. So a rise in κ that comes from adding either may not be real.", "density_g_per_cm3": {"mean": 3.737, "standard_error": 0.042, "cells": 6}, "youngs_modulus_gpa": {"mean": 71.482, "standard_error": 2.713, "cells": 6}, "refractive_index": {"mean": 1.678, "standard_error": 0.006, "cells": 4}, "static_dielectric_constant": {"mean": 9.552, "standard_error": 0.524, "cells": 4}, "tauc_gap_ev": {"mean": 6.518, "standard_error": 0.066, "cells": 4}, "mean_coordination": {"mean": 4.903, "standard_error": 0.061, "cells": 6}, "mean_bond_length_angstrom": {"mean": 2.009, "standard_error": 0.012, "cells": 6}, "formation_energy_ev_per_atom": {"mean": -3.227, "standard_error": 0.01, "cells": 6}, "reuss_lower_bound_on_youngs_modulus_gpa": 66.169, "neighbours": {"La": {"O": {"number": 6.984, "median_distance_angstrom": 2.522}}, "O": {"La": {"number": 1.131, "median_distance_angstrom": 2.522}, "Si": {"number": 1.52, "median_distance_angstrom": 1.627}}, "Si": {"O": {"number": 4.014, "median_distance_angstrom": 1.627}}}, "spectrum": {"note": "Near and below the gap it includes the defect states that so fast a quench leaves.", "photon_energy_ev": [5.5, 6.0, 6.5, 7.0, 7.5, 8.0, 8.5, 9.0, 9.5], "epsilon_2": [0.0, 0.001, 0.024, 0.154, 0.464, 1.082, 1.743, 2.291, 2.563]}, "notes_on_the_results": {"remarks": ["HSE06's highest filled and lowest empty levels at Γ, which may be a defect's, lie 5.88, 5.90, 6.07, 6.08 eV apart in the cells. It puts the six levels on each side of the gap 1.18 eV further apart, on average, than r²SCAN+U does.", "Tauc's line is fitted to the cells' mean r²SCAN+U spectrum of independent electrons, raised by that much, where α is 30,000 to 200,000 cm⁻¹. α first reaches 10,000 cm⁻¹ at 6.70 eV and 100,000 cm⁻¹ at 7.60 eV.", "The cells' own indices are 1.689, 1.663, 1.686, 1.674, and those cells' mean density is 3.703 g/cm³."]}, "run_times": ["melt and quench on the learned potential PET-MAD-S 1.6 (with VASP's single points, to correct its pressure), 6 runs (97 to 102 atoms): 3,868 to 13,700 s each on 4 vCPUs (AMD EPYC, Intel Xeon).", "r²SCAN+rVV10 relaxation in VASP, 6 runs (97 to 102 atoms): 293 to 856 s each on 16 vCPUs (AMD EPYC, Intel Xeon).", "r²SCAN response to a field in VASP, 4 runs (97 atoms): 994 to 2,770 s each on 16 vCPUs (AMD EPYC, Intel Xeon).", "r²SCAN+rVV10 force constants in VASP, 4 runs (97 atoms): 568 to 845 s each on 16 vCPUs (AMD EPYC, Intel Xeon).", "r²SCAN+rVV10 elastic constants in VASP, 6 runs (97 to 102 atoms): 1,039 to 2,807 s each on 16 vCPUs (AMD EPYC, Intel Xeon).", "HSE06 levels in VASP, 4 runs (97 atoms): 199 to 332 s each on 16 vCPUs (AMD EPYC, Intel Xeon).", "r²SCAN response to a field in VASP (again, by damped steps, as the Born charges had missed their sum rule) (97 atoms): 2,019 s on 16 vCPUs (Intel Xeon).", "r²SCAN+U levels in VASP, 4 runs (97 atoms): 132 to 258 s each on 4 vCPUs (AMD EPYC).", "r²SCAN+U optical spectrum in VASP, 4 runs (97 atoms): 586 to 1,346 s each on 16 vCPUs (AMD EPYC, Intel Xeon)."]}